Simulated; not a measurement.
{"step": "HfI2* + H* → HfI* + HI*", "face": "HfSi(210)", "about": "Part of a network of reactions for the thermal atomic layer deposition of HfSi on itself. The slab was cut from the crystal at rev-vdW-DF2's lattice (a = 6.878, b = 3.778, c = 5.234 Å), and is 6.0 Å thick, with its lowest 42% of atoms held and Si outermost. In rev-vdW-DF2 it had the lowest surface energy of 39 endings of 9 low-index faces that aren't polar, each in its smallest cell, at chemical potentials midway between those of the film's equilibria with its two neighbouring solids. In rev-vdW-DF2's tests of this slab with Cl, CO and an adatom, a finer k-mesh than the energies' moved an energy of adsorption by up to 0.004 eV (0.2%), a wider cell (where the site was the same) by 0.009 eV (0.5%), and more held layers by 0.07 eV (4.1%), where the percentages are of those energies' mean size.", "method": "Plane-wave PAW DFT in our DFT code. rev-vdW-DF2 made the structures and vibrations, from starts that learned potentials proposed, and r²SCAN+rVV10, optB88-vdW and RPBE are single points on those structures. optB88-vdW is close kin to rev-vdW-DF2, so their agreement shows little, and RPBE has no dispersion, so it binds large fragments too weakly. A star marks what is adsorbed. Each fragment is alone in its cell on a clean face, where a film that grows is crowded and rough. Energies are electronic, with no zero-point energy unless they say so. The slab is Hf24Si24, with its lowest 20 atoms held, in a cell of 1.07 nm² by 22.5 Å, with a dipole correction. Its k-mesh is 2×2 shifted for structures and 3×3 for energies, which are extrapolated from a Gaussian smearing of 0.2 eV. Each energy had a search for lower electronic states. rev-vdW-DF2's also tested for a magnet, and the other methods have spin only where it found one. Wavenumbers are with the slab held still, so by the reduced mass the stretch of a bond to one of its atoms is too low, by up to about half where that atom is much the lighter. Reactants and products are each at their lowest found, and apart, from runs that aren't among those timed here. Atoms count as bonded within 1.22 times the sum of their covalent radii plus 0.1 Å, and hollows of different stacking aren't told apart.", "search": "The learned potential PET-MAD began 36 scans and 80 guesses with the bonds half made, and refined the lowest. Another learned potential climbed from 32 copies of the lowest tops. DFT tried 1 of the lowest paths, and a lower one may exist. Moves between sites and conformers are taken to be faster than the step. One calculator jumped between all these structures, which is the likely cause of any warning on its trajectory's energy.", "known_errors": ["Against 15 barriers of small molecules on Ru, Rh, Ir and NiAl, derived from measurements (three are those of functionals that match molecular beams, one of them RPBE), the mean absolute error was 0.41 eV (46% of the mean size) in rev-vdW-DF2, 0.50 (55%) in r²SCAN+rVV10, 0.35 (39%) in optB88-vdW and 0.16 (18%) in RPBE. On average rev-vdW-DF2 put the 7 from the gas 0.56 eV (77%) too low, the 5 splittings on the surface 0.29 eV (31%) too low and the 3 recombinations 0.28 eV (22%) too high. In rev-vdW-DF2, 29 differences between them of over 0.2 eV (0.87 on average) were 58% off, and 86% had the right sign. So rev-vdW-DF2 missed our pass mark (0.2 eV and 25%, with differences under 50% off and 85% right in sign). RPBE met it. Trends between faces are barely tested. No measured case had a halogen, a precursor or a large ligand, or was on Mo or a silicide.", "In all 26 whole reactions that were checked against tabulated enthalpies (of metal halides, carbonyls and RuO₄), all four methods put the way from the gaseous precursor to the film too far uphill, by a mean 1.6 to 1.9 eV a molecule (47% to 57% of the mean size). Their spread doesn't show this error, and how it's shared among the steps is unknown.", "A random 162 steps were searched again on PET-MAD alone, about three times as hard and from another seed. In rev-vdW-DF2 its top was over 0.1 eV lower (about 14% of a typical barrier) in 24, and that much higher in 11. Only 10 of the lower ones were converged saddles that lead to the products, and those were at most 0.5 eV lower.", "As a test of the program alone, VASP made r²SCAN+rVV10 single points on the same structures for 1099 steps of smaller fragments without spin. Its barriers differed from our DFT code's by a mean 0.004 eV (0.6% of their mean size), and by at most 0.03."], "outcome": "The top is a saddle that was converged on DFT's forces, with a negative curvature along its mode. DFT relaxations from its two sides gave the structures before and after it. Those could stop at 0.05 eV/Å, so either may be a shelf and no true minimum. It's the highest point of a path of several stages, not all of which DFT followed.", "top_above_the_reactants_eV": {"rev-vdW-DF2": 2.72, "r²SCAN+rVV10": 2.97, "optB88-vdW": 2.74, "RPBE": 2.66, "range": "0.31 eV, 11% of their mean size (0.25 eV without RPBE)"}, "reaction_energy_eV": {"rev-vdW-DF2": 2.32, "r²SCAN+rVV10": 2.55, "optB88-vdW": 2.33, "RPBE": 2.2, "range": "0.35 eV, 15% of their mean size (0.23 eV without RPBE)", "signs": "agree"}, "rates": {"about": "By transition-state theory, at kT/h over the highest in free energy of the top and the two sides, with no tunnelling, diffusion or count of equivalent paths. Where two fragments meet, a constant is per site, and is to be multiplied by both coverages. The adsorbate's atoms vibrate harmonically on a rigid slab, with imaginary modes and those under 50 cm⁻¹ raised to that, which understates the entropy of what is loosely bound.", "°C": [200, 300, 400], "forward": {"rev-vdW-DF2_zero_point_change_to_the_top_eV": -0.04, "rev-vdW-DF2_prefactor_over_the_top_at_300_°C_per_s": "8.0e+12", "log10_rate_constant_per_s": {"rev-vdW-DF2": [-15.7, -10.7, -7.2], "r²SCAN+rVV10": [-18.4, -12.9, -9.0], "optB88-vdW": [-15.9, -10.8, -7.3], "RPBE": [-15.1, -10.2, -6.7], "range": [3.3, 2.7, 2.3], "range_without_RPBE": [2.7, 2.2, 1.8]}}, "backward": {"rev-vdW-DF2_zero_point_change_to_the_top_eV": -0.03, "rev-vdW-DF2_prefactor_over_the_top_at_300_°C_per_s": "2.0e+12", "log10_rate_constant_per_s": {"rev-vdW-DF2": [8.3, 9.0, 9.5], "r²SCAN+rVV10": [8.1, 8.8, 9.3], "optB88-vdW": [8.3, 9.0, 9.5], "RPBE": [7.6, 8.4, 9.0], "range": [0.7, 0.6, 0.5], "range_without_RPBE": [0.2, 0.2, 0.2]}}}, "in_rev-vdW-DF2": {"apart": {"HfI2*": "Hf to 3 Hf and 2 Si; I to 1 Hf (×2)", "H*": "H to 2 Hf", "HfI*": "Hf to 4 Hf and 2 Si; I to 1 Hf", "HI*": "I to 1 Hf"}, "along_the_path": {"before": {"eV_against_the_top_on_the_structures_mesh": -0.22, "parting_Hf1–I2_Å": 2.9, "forming_I2–H4_Å": 1.73, "bonded": "Hf to 3 Hf and 2 Si; I to 1 Hf"}, "top": {"eV_against_the_top_on_the_structures_mesh": 0.0, "parting_Hf1–I2_Å": 3.51, "forming_I2–H4_Å": 1.71, "bonded": "Hf to 3 Hf and 2 Si; I to 1 Hf (×2)"}, "after": {"eV_against_the_top_on_the_structures_mesh": -0.27, "parting_Hf1–I2_Å": 4.71, "forming_I2–H4_Å": 1.66, "bonded": "Hf to 4 Hf and 2 Si; I to 1 Hf (×2)"}}, "at_the_top": {"bonds_to_the_slab_Å": {"Hf1–Si(s)": [2.55, 2.61], "Hf1–Hf(s)": [3.13, 3.18, 3.5], "I2–Hf(s)": [3.15], "I3–Hf(s)": [3.07]}, "own_bonds_Å": {"Hf1–I2": 3.51, "Hf1–I3": 2.83, "I2–H4": 1.71}, "bader_charge_e": 0.17, "bader_charges_e": {"Hf1": 0.95, "I2": -0.09, "I3": -0.58, "H4": -0.11}, "work_function_eV": {"clean": 4.4, "with_it": 3.93}, "d_band_centre_of_the_bonded_atoms_when_clean_eV": 1.39, "largest_move_of_a_slab_atom_Å": 0.33, "wavenumbers_cm-1": "28i 28 33 40 65 66 75 130 154 237 384 1642", "structure_Å": "Hf1 0.00 0.00 1.44; I2 -2.82 -1.79 2.49; I3 2.19 -1.27 2.69; H4 -3.03 -2.87 3.81; Si(s) 0.57 0.08 -1.04; Hf(s) -2.12 0.11 -0.87; Hf(s) 2.35 -1.92 -0.30; Hf(s) -0.01 2.61 -0.38; Si(s) -0.36 -2.08 -0.10; Hf(s) -2.82 -3.13 -0.35"}}, "run_times": ["a search for a fragment's poses with the learned potential PET-MAD (51 atoms): 426 s on 16 vCPUs (Intel Xeon).", "a search for a step's saddles with the learned potential PET-MAD (52 atoms): 1,248 s on 16 vCPUs (AMD EPYC).", "rev-vdW-DF2 search for a saddle and its ends in our DFT code, with the learned potential PET-MAD choosing the steps (52 atoms): 996 s on 16 vCPUs (Intel Xeon).", "rev-vdW-DF2 relaxation of a slab in our DFT code (48 atoms): 69 s on 16 vCPUs (Intel Xeon).", "rev-vdW-DF2 single point on a slab in our DFT code, with a search for lower electronic states, 3 runs (48 to 52 atoms): 25 to 452 s each on 16 vCPUs (Intel Xeon).", "r²SCAN+rVV10 single point on a slab in our DFT code, with a search for lower electronic states, 2 runs (48 to 52 atoms): 90 to 149 s each on 16 vCPUs (AMD EPYC).", "optB88-vdW single point on a slab in our DFT code, with a search for lower electronic states, 2 runs (48 to 52 atoms): 43 to 50 s each on 16 vCPUs (AMD EPYC).", "RPBE single point on a slab in our DFT code, with a search for lower electronic states, 2 runs (48 to 52 atoms): 24 to 45 s each on 16 vCPUs (AMD EPYC, Intel Xeon).", "searches for saddles and their ends with a learned potential, and not DFT (52 atoms): 20 s on one shared H100.", "rev-vdW-DF2 force constants of an adsorbate by finite differences in our DFT code (52 atoms): 317 s on 16 vCPUs (AMD EPYC)."]}